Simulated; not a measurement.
{"defect": "interstitial N", "stack": "amorphous HfO₂ between TiN(111) electrodes with 5.2 more O per nm²", "series": ["Interstitial N, in a stack of amorphous HfO₂ between TiN(111) electrodes with 5.2 more O per nm², by its depth", "Interstitials at interface 1, in a stack of amorphous HfO₂ between TiN(111) electrodes with 5.2 more O per nm², by the element", "Interstitial N at the interface, for amorphous HfO₂ between electrodes, by the electrode"], "model": "The clean cell has 276 atoms and an area of 116 Å², with sides of 10.8 and 10.8 Å. It repeats the electrode and the oxide with no vacuum, so it's a shorted capacitor with two interfaces, whose outer planes of metal are 18.9 Å apart. The electrode is 7 atomic planes of rock-salt TiN(111), ending in Ti. It has r²SCAN's lattice. The oxide has 6 O atoms beyond its formula for each interface. So thin a glass lies partly in layers along the electrodes. The Ti-ended electrode has taken more than the further oxygen, and has left three or four neutral O vacancies through the film, so this oxide is reduced, and most of its inner sites lie near one. The learned potential PET-MAD melted the oxide and cooled it over 19 ps to its bulk's density, with springs that kept the electrode whole and the layers from mixing. r²SCAN took one such stack, tried 56 local disturbances on it (none of the last round lowered it by over 0.06 eV), and relaxed its atoms and period. It is one model, and a real interface has many structures. A barrier comes from a straight line through the oxide's inner potentials, extended towards the metal, though in a glass they can bend. ", "method": "Plane-wave PAW DFT, with waves that fade out about a cutoff of 510 eV and end at 561, a shifted 2×2×1 k-mesh and 0.2 eV of Gaussian smearing, extrapolated to none. The meta-GGA r²SCAN relaxed all the atoms. The screened hybrid HSE06, the meta-GGA LAK and the GGA PBEsol are single points on its structures. Each functional's last run had a search for lower electronic states, and a free spin unless a note says otherwise. A hybrid gives the oxide the widest gap of these, and is the least suited to the metal. The learned potential PET-MAD tried it in 14 voids of this region, and relaxed 36 more starts around the best. r²SCAN relaxed 4 of the resulting forms. Before r²SCAN's lowest form was chosen, another learned potential relaxed 64 distortions of the best so far, and r²SCAN relaxed 1 of the new forms that it gave. The lattice is the clean stack's. Every formation energy includes r²SCAN's step to a 4×4×1 mesh, which is −0.02 eV. The oxide's band edges are its bulk's in the same functional, lined up by the potential at its inner atoms. A glass's lie in the tails of its bands. The cell is neutral, so any charge on the defect comes from the electrodes, whose Fermi level sets it. Every value is for this cell's 8.6 × 10¹³ defects per cm², with no correction to a lone defect. Inside the oxide that density favours smaller charges, lowers a positive defect's levels and raises a negative one's. No value has vibrations or temperature.", "known_errors": "Against 10 measured barriers for electrons, in stacks with stoichiometric interfaces, HSE06 was 1.34 eV off on average (42% of their size), mostly too low. That failed our check, as it did no better between like cases than predicting no change. Against 8 measured barriers for electrons, in stacks with oxidised interfaces, HSE06 was 0.80 eV off on average (25% of their size), mostly too low. That failed our check, as it did no better between like cases than predicting no change. A defect's shift of the barrier had the measured sign in 9 of 9 cases in HSE06, as a median over sites, though 7 of those medians were under 0.1 eV. No formation energy or size of a shift was checked. Where this model's barriers differ from a real gate's, a defect inside the oxide can take another charge there, and its energy differs by about its charge times that. In r²SCAN, doubling the cell's area (at one k-point) lowered the formation energies of charged defects inside the oxide by 0.07 to 0.21 eV in HfO₂ (four cases, averaging 3.5% of their mean size) and by 0.4 to 0.5 eV in SiO₂ (three, 23%). It moved two in amorphous Al₂O₃ by −0.1 and +0.7 eV, the second of which had rebuilt the small cell's glass, and two at an interface by up to 0.06 eV. A harder search, from other random starts, agreed within 0.02 eV in 22 of 23 sampled cases, and lowered one O vacancy in a glass by 1.4 eV (23%). Both used only PET-MAD. Further starts from another learned potential lowered 5 of 50 cases by over 0.1 eV, by a median of 0.4 eV (19%) and up to 4.8, and the method says whether this case had those. No search annealed, so a lower form can still be missed, above all in a glass.", "notes": ["In r²SCAN the bonding also changed over 5 Å from the defect (7 bonds), which is particular to this model, and the bands' shifts include that dipole. Atoms there moved by up to 2.4 Å, so in another cell the energy could differ by half an eV or more.", "In LAK, r²SCAN and PBEsol the oxide's inner atoms hold a little charge at the Fermi level, in the tails of the electrode's states or in states of their own.", "The clean oxide has filled states of its own in its gap, 0.7 and 1.3 eV under the Fermi level in r²SCAN.", "With a free spin HSE06 makes a false magnet of this electrode (0.12 μB on its average atom), so its values here have no spin."], "conventions": "A formation energy exchanges atoms with N₂ molecules. Edges and peaks count from the Fermi level, and the near atoms' places from the defect, with z rising through the oxide from interface 1 to 2. The barrier runs from the Fermi level to the oxide's conduction edge. The bands' shift fades towards a far electrode because the two are shorted. The barrier's shift follows that of the bands back to the nearer interface, and a positive one raises the electrode's effective work function. A peak is one in the density of Kohn–Sham states on the oxide's atoms near the defect, between −5 and +2.8 eV, and isn't a charge transition level. An orbital of both spins that lay wholly on those atoms would count as two states.", "formation_energy_eV": {"HSE06": -3.63, "LAK": -3.91, "r²SCAN": -3.82, "PBEsol": -3.43}, "electron_barrier_of_the_clean_interface_eV": {"HSE06": 0.58, "LAK": 0.39, "r²SCAN": 0.41, "PBEsol": 0.34}, "shift_of_that_barrier_eV": {"HSE06": -0.12, "LAK": -0.11, "r²SCAN": -0.1, "PBEsol": -0.07}, "agreement_of_the_functionals": {"formation_energy": "the same sign in all, with a spread of 0.48 eV, or 13% of its mean size", "shift_of_the_barrier": "the same sign in all, with a spread of 0.05 eV, or 50% of its mean size"}, "relaxed_structure": {"r²SCAN": {"bonds_angstrom": {"N277": {"Hf132": 2.07, "Ti96": 2.15, "Ti93": 2.24, "Ti92": 2.25, "Hf108": 2.61}}, "new_bonds_between_host_atoms_angstrom": {"Hf132–O162": 2.2, "O166–Hf252": 2.26, "O170–Hf178": 2.0, "O170–Hf182": 2.06, "O170–Hf230": 2.5, "Hf171–O172": 2.48, "Hf178–O220": 2.41, "Hf182–O221": 2.27, "O190–Hf224": 2.22, "O190–Hf262": 2.16, "O220–Hf245": 2.22, "O220–Hf246": 2.11}, "broken_bonds_angstrom": {"Ti92–O220": 4.08, "Ti93–O220": 5.56, "Ti96–O220": 4.85, "Hf108–O220": 4.62, "Hf108–O265": 2.9, "Hf132–O170": 4.76, "Hf132–O200": 3.0, "Hf132–O269": 3.03, "O140–Hf182": 3.5, "O170–Hf245": 4.03, "Hf178–O190": 3.4, "Hf212–O270": 3.0}, "largest_move_of_a_host_atom_angstrom": {"within 5 Å": 3.49, "beyond": 2.42}, "near_atoms_angstrom": {"N277": [0.0, 0.0, 0.0], "Hf132": [-1.51, -0.5, 1.32], "Ti96": [1.52, -0.41, -1.47], "Ti93": [-0.42, 1.65, -1.46], "Ti92": [-1.2, -1.16, -1.52], "Hf108": [0.93, 1.85, 1.59], "O162": [-1.11, 1.59, 1.86], "O188": [-2.8, -0.71, -0.26], "O158": [0.84, 2.83, -0.24], "O265": [2.9, 0.66, -0.18], "O177": [2.07, -2.19, -0.2], "O269": [-0.71, -2.94, -0.3], "N80": [1.22, 1.22, -2.66], "N76": [-1.67, 0.51, -2.67], "O180": [-2.11, 2.38, -0.32], "N79": [0.42, -1.66, -2.7], "O220": [-0.74, -2.39, 2.34]}}}, "other_minima_without_the_electronic_search": {"r²SCAN": [{"eV_higher": 0.29, "bonded_to": "three Ti and two Hf"}, {"eV_higher": 0.41, "bonded_to": "three Ti and two Hf"}, {"eV_higher": 1.05, "bonded_to": "three Ti and two Hf"}]}, "electrons": {"HSE06": {"oxide_edges_nearest_the_defect_in_the_clean_stack_eV": {"valence": -4.97, "conduction": 0.58}, "those_edges_as_the_layer_of_defects_shifts_them_eV": {"valence": -5.04, "conduction": 0.52}, "peaks_that_it_adds_in_that_gap": [{"eV": -4.75, "state": "filled", "states_on_the_near_atoms": 1.8, "mostly_on": ["N277"]}, {"eV": -1.44, "state": "filled", "states_on_the_near_atoms": 0.6, "mostly_on": ["Hf108", "O162", "N277", "O158"]}], "bader_electrons_gained_by_the_electrode": -0.43, "bader_charges": {"N277": -1.82, "Hf132": 2.58, "Ti96": 1.78, "Ti93": 1.83, "Ti92": 1.78, "Hf108": 2.38}, "their_changes_from_the_clean_stack": {"Hf132": -0.14, "Ti96": 0.02, "Ti93": 0.01, "Ti92": -0.01, "Hf108": -0.36}, "shift_of_the_oxide's_bands_eV_by_distance_from_that_interface": {"4 Å": -0.06, "7 Å": -0.09, "10 Å": -0.06, "12 Å": -0.04, "15 Å": -0.02}}, "LAK": {"oxide_edges_nearest_the_defect_in_the_clean_stack_eV": {"valence": -4.19, "conduction": 0.39}, "those_edges_as_the_layer_of_defects_shifts_them_eV": {"valence": -4.25, "conduction": 0.33}, "peaks_that_it_adds_in_that_gap": [{"eV": -3.8, "state": "filled", "states_on_the_near_atoms": 1.5, "mostly_on": ["N277"]}, {"eV": -1.17, "state": "filled", "states_on_the_near_atoms": 0.6, "mostly_on": ["Hf108", "O162", "N277", "O158"]}], "bader_electrons_gained_by_the_electrode": -0.46, "bader_charges": {"N277": -1.84, "Hf132": 2.59, "Ti96": 1.8, "Ti93": 1.85, "Ti92": 1.81, "Hf108": 2.38}, "their_changes_from_the_clean_stack": {"Hf132": -0.13, "Ti96": 0.02, "Ti93": 0.01, "Ti92": 0.0, "Hf108": -0.35}, "spin_on_the_near_atoms_muB": 0.0, "shift_of_the_oxide's_bands_eV_by_distance_from_that_interface": {"4 Å": -0.04, "7 Å": -0.08, "10 Å": -0.04, "12 Å": -0.03, "15 Å": -0.01}}, "r²SCAN": {"oxide_edges_nearest_the_defect_in_the_clean_stack_eV": {"valence": -4.04, "conduction": 0.41}, "those_edges_as_the_layer_of_defects_shifts_them_eV": {"valence": -4.1, "conduction": 0.35}, "peaks_that_it_adds_in_that_gap": [{"eV": -1.04, "state": "filled", "states_on_the_near_atoms": 0.5, "mostly_on": ["Hf108", "N277", "O158"]}], "bader_electrons_gained_by_the_electrode": -0.42, "bader_charges": {"N277": -1.78, "Hf132": 2.53, "Ti96": 1.75, "Ti93": 1.79, "Ti92": 1.75, "Hf108": 2.33}, "their_changes_from_the_clean_stack": {"Hf132": -0.13, "Ti96": 0.02, "Ti93": 0.01, "Ti92": 0.0, "Hf108": -0.35}, "spin_on_the_near_atoms_muB": 0.0, "shift_of_the_oxide's_bands_eV_by_distance_from_that_interface": {"4 Å": -0.03, "7 Å": -0.07, "10 Å": -0.03, "12 Å": -0.03, "15 Å": -0.01}}, "PBEsol": {"oxide_edges_nearest_the_defect_in_the_clean_stack_eV": {"valence": -3.56, "conduction": 0.34}, "those_edges_as_the_layer_of_defects_shifts_them_eV": {"valence": -3.6, "conduction": 0.29}, "peaks_that_it_adds_in_that_gap": [{"eV": -0.83, "state": "filled", "states_on_the_near_atoms": 0.5, "mostly_on": ["Hf108", "N277", "O158"]}], "bader_electrons_gained_by_the_electrode": -0.38, "bader_charges": {"N277": -1.68, "Hf132": 2.42, "Ti96": 1.66, "Ti93": 1.7, "Ti92": 1.66, "Hf108": 2.23}, "their_changes_from_the_clean_stack": {"Hf132": -0.13, "Ti96": 0.01, "Ti93": 0.0, "Ti92": -0.01, "Hf108": -0.34}, "spin_on_the_near_atoms_muB": 0.0, "shift_of_the_oxide's_bands_eV_by_distance_from_that_interface": {"4 Å": -0.02, "7 Å": -0.05, "10 Å": -0.01, "12 Å": -0.02, "15 Å": 0.0}}}, "run_times": ["survey of an interstitial's places with the learned potential PET-MAD (277 atoms): 169 s on 16 vCPUs (AMD EPYC).", "search of the defect's forms with the learned potential PET-MAD (277 atoms): 610 s on 16 vCPUs (AMD EPYC).", "relaxation with r²SCAN, 7 runs (276 to 277 atoms): 134 to 1,612 s each on 16 vCPUs (AMD EPYC, Intel Xeon).", "single point with r²SCAN, 4 runs (276 to 277 atoms): 274 to 1,580 s each on 32 vCPUs (AMD EPYC).", "relaxations with a learned potential, and not DFT (277 atoms): 11 s on one shared H100.", "single point with HSE06, 3 runs (276 to 277 atoms): 86 to 1,919 s each on one H200.", "single point with LAK, 2 runs (276 to 277 atoms): 884 to 1,808 s each on 32 vCPUs (AMD EPYC).", "single point with PBEsol, 2 runs (276 to 277 atoms): 412 to 1,006 s each on 32 vCPUs (AMD EPYC)."]}